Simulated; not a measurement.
{"formula": "SrTiO3", "space_group": "Pm-3m", "property": "point defect", "of": {"defect": "Cr on Sr's site"}, "method": {"name": "HSE06 supercell at one k-point, with the atoms relaxed from where r²SCAN left them after a search in PBEsol, and corrected for its size", "program": "VASP 6.6.1, with our DFT code for the band gap and the permittivities, and pydefect 0.10.1 for the correction", "known_error": "Twelve levels of V to Ni in five semiconductors, none an oxide or halide, lay 0.2 eV too near the valence band on average and up to 0.75; those tests had no relaxation in the hybrid. This method failed a later check on 3d metals on a host atom's site, though it would have passed without the cases in Ge. It missed 10 of 29 measured levels, and we allowed at most a fifth. With each missed one put at a band edge, it was off by 22% of the gap on average, and a guess of mid-gap by 22%. That leaves out 16 more, which it hadn't settled or hadn't been run for. Of the 14 in hosts other than Ge it missed 1, and was off by 9%, against that guess's 22%."}, "notes": ["Charges from +4 to 0 were calculated, in a supercell of 60 atoms whose images lie 9.6 Å apart. There, at one mean-value k-point, away from Γ, VASP relaxed 36 defect structures with PBEsol, and then, with r²SCAN, the best at each charge that the defect held. A relaxation stops, often at its first step in the second functional, once it is predicted to gain under 4 meV more in the first or 8 meV in the second, and that gain is counted. One that runs out of steps may have up to 50 meV left. The size correction (after Kumagai and Oba) uses a static permittivity taken as over 200. In our DFT code's perturbation theory with r²SCAN a polar vibration is imaginary, at 87i cm⁻¹, so the crystal has no static permittivity of its own, and that vibration is taken as real and very soft.", "Only the nearest neighbours are listed, so longer bonds may be left out.", "In such a compound of Ti, HSE06's gap may be too wide as well as too narrow, and the levels' depths err with it.", "The remaining notes are on the crystal's structure and ground state.", "The gap in r²SCAN is typically 20 to 30% too narrow, by our tests."], "caution": "Some of these results are doubtful; see the notes after them.", "structure": {"cell": {"a": 3.907}, "sites": [["Sr", "1a", 0, 0, 0], ["Ti", "1b", 0.5, 0.5, 0.5], ["O", "3c", 0, 0.5, 0.5]], "relaxed_in": "r²SCAN", "starting_structure": "a measured one from the Crystallography Open Database"}, "values": {"host_band_gap_eV": 3.34, "stable_charges": [4, 3, 1, 0], "further_charges_may_be_stable": true, "transition_levels": [{"charges": "+4/+3", "above_valence_band_eV": 0.01, "below_conduction_band_eV": 3.33}, {"charges": "+3/+1", "above_valence_band_eV": 1.08, "below_conduction_band_eV": 2.26}, {"charges": "+1/0", "above_valence_band_eV": 2.9, "below_conduction_band_eV": 0.44}]}, "ground_state": {"method": "r²SCAN", "program": "our DFT code", "energy_above_hull_meV_per_atom": 0, "magnetic_order": "none"}, "notes_on_the_results": {"notes": ["The perfect crystal gains by a distortion that a defect or a carrier set off in another calculation, so it is probably unstable at 0 K, and these numbers are for the undistorted form.", "VASP then relaxed the perfect cell and five of the defect's structures in HSE06, on the same lattice. The perfect cell's atoms hardly moved. The valence-band top is the perfect cell's highest level, moved by r²SCAN's step from its k-point to the true top, and the gap of 3.3 eV is HSE06's by our DFT code.", "With r²SCAN, VASP also ran the states that are stable or nearly so in a larger supercell, of 130 atoms whose images lie 12.4 Å apart, but not every run there finished and came to rest. So they all keep the first cell's energies.", "As the Fermi level rises through the gap, the defect's charge goes from +4 to +3, then +1, then 0. (+4/+3) lies 0.01 eV above the valence-band top and 3.33 eV below the conduction-band bottom. (+3/+1) lies 1.08 eV above the valence-band top and 2.26 eV below the conduction-band bottom. It takes more than one electron at once (negative U), and there the charge +2 lies 0.37 eV higher. (+1/0) lies 2.90 eV above the valence-band top and 0.44 eV below the conduction-band bottom. No negative state was found to be stable in the gap.", "Counting from the valence-band top, the study from r²SCAN's energies, in the same gap, has (+4/+3) at 0.52 eV; (+3/+1) at 1.33 eV; (+1/0) at 3.07 eV.", "At a charge of +4, it has 5 O at 1.52 to 1.83 Å, where Sr had 12 O at 2.76 Å (of which 7 O are now 3.14 to 3.85 Å away), and lies 1.2 Å off the site, and one O atom has moved 2.8 Å towards the defect's site. At a charge of +3, with one unpaired electron and 84% of the atoms' spin on one Cr, it has 5 O at 1.52 to 1.87 Å, where Sr had 12 O at 2.76 Å (of which 7 O are now 3.13 to 3.83 Å away), and lies 1.2 Å off the site, and one O atom has moved 2.7 Å towards the defect's site. At a charge of +1, with three unpaired electrons and 97% of the atoms' spin on one Cr, it has 5 O at 1.87 to 2.02 Å, where Sr had 12 O at 2.76 Å (of which 7 O are now 3.19 to 3.76 Å away), and lies 1.1 Å off the site. At a charge of 0, with four unpaired electrons and 95% of the atoms' spin on one Cr, it has 5 O at 2.10 to 2.25 Å, where Sr had 12 O at 2.76 Å (of which 7 O are now 3.10 to 3.56 Å away), and lies 0.8 Å off the site.", "The defect's own relaxation in HSE06 gained 0.09 eV at +4, 0.07 eV at +3, 0.06 eV at +2, 0.05 eV at +1 and 0.06 eV at 0.", "The following capture's numbers are only for information, and aren't settled, since one of its two states isn't counted as stable. At a charge of +3 the defect can capture an electron from the conduction-band bottom, which frees 1.89 eV. The atoms then rearrange, by 15.7 amu^½ Å in mass-weighted distance, and give 2.36 eV to phonons, which is more than that, so it gives off no light. Of that relaxation, 0.34 eV is the correction for the cell's size, mostly for the ions' polarisation beyond it. The motion and its forces are only those within the cell. An atom moves by 1.5 Å or more, so that distance is too long if a like site lies nearer. By the forces that set off that motion, the phonons' mean energy is 45 meV, and so the Huang–Rhys factor is 52. The two states' parabolas cross 0.02 eV up, which is the classical barrier to capture without light. Any error in HSE06's gap passes into these energies. This capture is at the level (+3/+2), 1.45 eV above the valence-band top and 1.89 eV below the conduction-band bottom. That isn't among the levels above, since the state at a charge of +2 misses being stable by 0.37 eV where it comes nearest. In that state, with two unpaired electrons and 93% of the atoms' spin on one Cr, it has 5 O at 1.83 to 1.99 Å, where Sr had 12 O at 2.76 Å (of which 7 O are now 3.20 to 3.84 Å away), and lies 1.1 Å off the site.", "At a charge of +2 and 0 at least one starting structure didn't settle, or rearranged the whole cell, and is left out. Where Cr has a partly filled d or f shell, its levels are less sure, since its starting structures and spins come from semilocal functionals, and a hybrid too can misplace such a shell. No run was made at a negative charge, since the search stops where PBEsol shows no level of the defect's own for more electrons, so such a state isn't ruled out. That near the valence-band top, and at so high a charge, (+4/+3) may not lie in the gap at all, given the error of the correction for the cell's size.", "The functionals r²SCAN, HSE06 and DD-RSH-CAM agree that this defect can turn positive (a donor level), but not on its charges: in r²SCAN and HSE06 it is stable at a charge of +4, +3, +1 and 0; in DD-RSH-CAM at +3, +1 and 0. A level counts here however deep it is, and needn't dope the crystal. Further charges may be stable in each. Of the levels that can be compared, (+3/+1) differs most: r²SCAN, HSE06 and DD-RSH-CAM put it 40%, 32% and 22% of the way up their gaps, and differ by 18% of the gap. These results aren't independent: each hybrid starts from r²SCAN's structures and spins and tries no other charge, and r²SCAN takes HSE06's band edges.", "Across a series of dopants on Sr's site in this crystal, r²SCAN, HSE06 and DD-RSH-CAM mostly agree on the trend of the levels that all three give as values. Among 10 dopants, 25 pairs of those levels have the same charges and lie at least 5% of the gap apart in some functional, and all three put 23 of these pairs in the same order. That leaves out any level that one of them doesn't settle, on which they may agree less. On whether a dopant can turn positive, negative, both or neither anywhere in the gap, they agree for 6 of the 7 whose stable charges all three give."]}, "run_times": {"this_property": ["Our DFT code, r²SCAN single point (5 atoms, 128 k-points): 6 s on 4 vCPUs (Intel Xeon Platinum 8259CL).", "Our DFT code, HSE06 single point (5 atoms, 128 k-points): 5 s on 16 vCPUs (AMD EPYC).", "Our DFT code, r²SCAN single point with band energies (5 atoms, 500 k-points, bands at 4 k-points): 4 s on 4 vCPUs (AMD EPYC).", "Our DFT code, r²SCAN DFPT Γ-point phonons, permittivity and Born charges with their ground state (5 atoms, 256 k-points, further k-points of its own for the field's response): 16 s on 4 vCPUs (Intel Xeon 6975P-C).", "pydefect, finite-size charge corrections, 35 runs: 2 to 4 s each on 4 vCPUs, summing to 86 s.", "Its runs, timed or not, include those on the perfect crystal, and the semilocal search for the defect's structures."]}}